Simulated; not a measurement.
{"formula": "Ca2SnS3", "space_group": "P-3m1", "property": "effective masses", "method": {"name": "r²SCAN without spin–orbit coupling or phonons, as the bare bands' conductivity masses, averaged over each edge's carriers at 300 K", "program": "The DFT code and BoltzTraP2 26.3.1", "known_error": "In our tests against HSE06 with spin–orbit coupling, r²SCAN's mean masses were 8% off for the electrons of 12 semiconductors and 13% off for the holes of nine, which were mostly too light."}, "notes": ["A carrier's mass is the harmonic mean over directions.", "The distance to the next band is the least at one k-point, among the states within 0.1 eV of the edge.", "Spin–orbit coupling on its heavy atoms can change the masses markedly.", "The remaining notes are on the crystal's structure and ground state.", "The gap in r²SCAN is typically 20 to 30% too narrow, by our tests."], "values": {"electron_mass_mₑ": 0.45, "electron_masses_by_direction_mₑ": {"in the ab plane": 0.34, "along c": 1.3}, "electron_density_of_states_mass_mₑ": 0.54, "effective_density_of_conduction_states_at_300_K_per_cm3": 1e+19, "conduction_bottom_at": "A", "distance_to_the_next_conduction_band_eV": 0.37, "hole_mass_mₑ": 0.56, "hole_masses_by_direction_mₑ": {"in the ab plane": 0.79, "along c": 0.35}, "hole_density_of_states_mass_mₑ": 0.55, "effective_density_of_valence_states_at_300_K_per_cm3": 1e+19, "valence_top_at": "A", "distance_to_the_next_valence_band_eV": 1.35}, "structure": {"cell": {"a": 4.057, "c": 10.046}, "sites": [["Ca", "2d", "1/3", "2/3", 0.3372], ["Sn", "1a", 0, 0, 0], ["S", "1b", 0, 0, 0.5], ["S", "2d", "1/3", "2/3", 0.8244]], "relaxed_in": "r²SCAN", "starting_structure": "a calculated one from the Open Quantum Materials Database"}, "ground_state": {"method": "r²SCAN", "program": "dft", "energy_above_hull_meV_per_atom": 63, "magnetic_order": "none"}, "notes_on_the_results": {"notes": ["The remaining notes are on the crystal's structure and ground state.", "Another structure of this formula, one from Alexandria in space group Immm, lies 9 meV per atom below the crystal."]}, "run_times": {"this_property": ["r²SCAN single point with band energies, 4 runs (6 atoms, 72 k-points): from 6 s (bands at 50 k-points) to 12 s (bands at 236 k-points) on 4 vCPUs (AMD EPYC), summing to 35 s.", "r²SCAN single point with band energies, 2 runs (6 atoms, 72 k-points, bands at 320 k-points): 6 to 8 s each on 16 vCPUs (AMD EPYC).", "BoltzTraP2, band interpolation and Boltzmann transport (6 atoms, 3 bands, 464 irreducible k-points): 28 s on 4 vCPUs (AMD EPYC).", "Together these used 7.9 vCPU-minutes."]}}